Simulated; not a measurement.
{"property": "core-level binding energies and their shifts (XPS)", "surface": "α-cristobalite SiO₂(101) with 4.9 Si–CH₃ per nm²", "species": "AlMe2Cl (chlorodimethylaluminium), adsorbed whole. Its Al is bonded to 1 O of the surface.", "structure_from": "r²SCAN+rVV10 in our DFT code relaxed it, after a search with a learned potential. It's the lowest structure found in which the adsorbate stays whole, and its reactions, which may lead lower, weren't searched for. In that functional it lies at -0.45 eV from the clean slab and the free adsorbate.", "series": ["Core levels after adsorption of the methylaluminium chlorides on α-cristobalite SiO₂(101) with 4.9 Si–CH₃ per nm², changing the number of Cl", "Core levels after adsorption of compounds of Al on α-cristobalite SiO₂(101) with 4.9 Si–CH₃ per nm², changing the ligands", "Core levels after adsorption of AlMe2Cl on α-cristobalite SiO₂(101), changing how the surface is ended"], "slab": "The slab was cut from the bulk crystal, with two sheets of tetrahedra. Its lowest layers are held at the bulk's places, and their cut bonds are capped with H. Its top was annealed with the learned potential PET-MAD-S 1.6, and r²SCAN+rVV10 then chose among several forms. Here its cell has 56 O, 32 Si, 38 H, 10 C, Al and Cl in all, on 1.63 nm², which makes 0.61 of the added species per nm².", "definition": "A binding energy is the energy that takes one electron out of that atom's core shell, with the other electrons relaxed and the nuclei held, as in the main line of an X-ray photoelectron spectrum (XPS). It counts from the clean face's vacuum level, with the substrate's own lines held where they are on the clean face, as spectra are aligned in practice. A measured spectrum counts from the sample's Fermi level, and so lies several eV lower, so it's the distances between the lines here, the substrate's included, that compare with one. A shift is this line less the other, so that a positive one is a higher binding energy. Its initial-state part is the change in the depth of the shell's Kohn–Sham level without a hole, and its final-state part is the rest, which is negative where the hole is better screened. Satellites, multiplets and vibrations are left out.", "method": "Plane-wave PAW DFT in VASP 6.6.1, in r²SCAN, HSE06 and PBEsol, all on that one structure, with a cutoff of 450 eV, real-space projectors, Gaussian smearing of 0.05 eV, the Γ point, and the Coulomb kernel cut off across the vacuum. The PAW files are O, Si_GW, H, C, Al_GW and Cl_GW. Each energy is the difference of two self-consistent total energies, with and without the hole (ΔSCF). The hole is spherical and has no spin, and the rest of the core is frozen. The runs have no spin. The electron leaves the slab. Our own classical correction turns the thin slab, with a hole in every cell, into a thick solid with one hole. It treats the hole as a charge in a layered dielectric (after Komsa and Pasquarello, Phys. Rev. Lett. 110, 095505, 2013), whose permittivity is the slab's own answer to a field in r²SCAN. With a hole the bands' fillings are held, with few or no empty bands, so VASP's warnings of too few bands and of their order are expected. The energy is minimised until a step gains under 3 meV, or for at most 16 steps (twice, if those still gain over 30), in PBEsol from the ground state's orbitals, and then in each other functional from the last one's. That aims at the state which grows out of the ground state, though where the hole pulls an empty level down, electrons can drift into it. Charges are Bader's, from critic2, and count the hole's own. They're only a rough guide to a shift, since a hole makes its atom's basin swell, and the border between two atoms of one element moves easily. So a species' gain of Bader electrons overstates what the hole draws from the slab, most of all where its atom is bonded to the surface. A bond here is a distance within about 0.4 Å of the sum of two covalent radii.", "scale": "The calculation gives only differences, so each functional is made to match one measured line of each element, which no shift depends on: Al 2p3/2 at 72.7 eV from the Fermi level in aluminium (as given by Preobrajenski et al., 2021), with HSE06 made to match r²SCAN on AlCl3 gas instead; Cl 2p3/2 at 207.39 eV in HCl gas (as given by Beach, 1985); C 1s at 290.84 eV in CH4 gas (as given by Wang and Chong, 2025); O 1s at 539.9 eV in H2O gas (as given by Ozaki et al., 2016); Si 2p3/2 at 107.1 eV in SiH4 gas (our estimate from the 107.3 eV that Ozaki et al., 2016 give for Si 2p, which we take for the doublet's centre). ", "known_errors": "Our lab check was on OH, water and small molecules on oxides, half of them on TiO₂. r²SCAN missed 14 measured shifts between two lines of one element in one sample by 0.30 eV on average, or 11% of their mean size (HSE06 by 0.31 eV and PBEsol by 0.29 eV), and by 1.1 at most, and had the right sign in 14 of the 14 of 0.2 eV or more. It missed 4 distances between lines of unlike elements by 0.34 eV on average, or 0.16% (HSE06 by 0.26 eV and PBEsol by 0.53 eV), and by 0.5 at most. That met our own marks. It had no case like this one, with such a species on this sort of substrate, so these values' errors may be larger. The scale of Al is set in a metallic crystal, and carries over to other materials less well. On such scales r²SCAN's binding energies of gases were off from measurements by -0.1 to +0.1 eV for Sn, -1.2 to -0.3 eV for Ti, -1.1 to -0.3 eV for Cr, +0.3 to +0.4 eV for Fe and +0.2 to +0.9 eV for Co (at most 0.3%), and no other element was tested. A distance between such a line and another element's has that error too, and shifts between like compounds should be surer. On the molecules by which we chose the PAW files, r²SCAN's shifts differed on average from those of all-electron PySCF, whose whole core relaxes, by 0.15 eV for Al (6%; 6 molecules; 0.09 eV in the final-state part alone), 0.09 eV for Cl (3%; 7 molecules; 0.03 eV in the final-state part alone), 0.05 eV for C (1%; 10 molecules; 0.03 eV in the final-state part alone), 0.03 eV for O (2%; 8 molecules; 0.05 eV in the final-state part alone) and 0.18 eV for Si (7%; 6 molecules; 0.11 eV in the final-state part alone). In tests on a few insulators and semiconductors, a line moved by 0.03 eV on average and 0.16 at most with the holes twice as far apart, at the same coverage (21 holes, in PBEsol); by 0.03 eV on average and 0.10 at most with a thicker slab (9 holes, in PBEsol); by 0.01 eV on average and 0.08 at most with a finer k-mesh (15 holes, in PBEsol); by 0.03 eV on average and 0.13 at most with a cutoff of 600 eV and exact projectors (9 holes, in r²SCAN). Between our thin slabs of one compound, the distance of the substrate's own lines from each other varies by up to about 0.4 eV (0.7 in SrTiO₃). No shift of a surface species from a free molecule was checked against measurements, and such a one also has the error of the face's vacuum level. The lines are for this coverage, and include the field of the species in the other cells. In three PBEsol tests outside metals, a quarter of the coverage moved a line by 0.14 to 0.37 eV, or 14 to 27% of the species' change to the vacuum level. A line also depends on its structure: bonds 0.02 Å shorter moved one molecule's Hf 4f by 0.22 eV.", "substrate": {"about": "Its own lines are of a hole on one atom near the clean slab's middle, which is only 4 Å under its outermost atoms, moved by their initial-state shifts to the mean of that element's atoms there.", "binding_energy_eV": {"Si 2p3/2": {"r²SCAN": 107.46, "HSE06": 107.46, "PBEsol": 107.22}, "O 1s": {"r²SCAN": 536.82, "HSE06": 536.75, "PBEsol": 536.8}}, "electronic_permittivity_in_the_slab's_middle_in_r²SCAN": 2.2, "change_of_the_vacuum_level_from_the_clean_face's_in_r²SCAN_eV": 0.55}, "lines": [{"line": "Al 2p3/2", "atom": "Al1", "which_is": "Al in AlMe2Cl, bonded to 2 C and Cl, and to O of the surface", "atoms_like_it_with_itself": 1, "bond_lengths_ang": {"C": [1.96, 1.96], "Cl": [2.15], "surface O": [2.08]}, "height_over_the_clean_face's_outermost_heavy_atom_ang": 0.5, "binding_energy_eV": {"r²SCAN": 78.44, "HSE06": 78.39, "PBEsol": 78.29}, "shifts": [{"from": "free AlMe2Cl's Al bonded to 2 C and Cl", "eV": {"r²SCAN": -2.01, "HSE06": -2.05, "PBEsol": -2.07}, "initial-state_part_in_r²SCAN_eV": -1.04, "final-state_part_in_r²SCAN_eV": -0.97}], "in_r²SCAN": {"bader_charge_without_and_with_the_hole_e": [2.32, 2.41], "species'_gain_of_bader_electrons_with_the_hole": 0.16, "correction_for_the_hole's_images_already_included_eV": 2.12}}, {"line": "Cl 2p3/2", "atom": "Cl2", "which_is": "Cl in AlMe2Cl, bonded to Al", "atoms_like_it_with_itself": 1, "bond_lengths_ang": {"Al": [2.15]}, "height_over_the_clean_face's_outermost_heavy_atom_ang": 0.9, "binding_energy_eV": {"r²SCAN": 203.31, "HSE06": 203.26, "PBEsol": 203.32}, "shifts": [{"from": "free AlMe2Cl's Cl bonded to Al", "eV": {"r²SCAN": -2.04, "HSE06": -2.06, "PBEsol": -2.05}, "initial-state_part_in_r²SCAN_eV": -1.14, "final-state_part_in_r²SCAN_eV": -0.9}], "in_r²SCAN": {"bader_charge_without_and_with_the_hole_e": [-0.82, -0.01], "species'_gain_of_bader_electrons_with_the_hole": 0.1, "correction_for_the_hole's_images_already_included_eV": 2.14}}, {"line": "C 1s", "atom": "C3", "which_is": "C in AlMe2Cl, bonded to 3 H and Al", "atoms_like_it_with_itself": 2, "bond_lengths_ang": {"H": [1.09, 1.09, 1.09], "Al": [1.96]}, "height_over_the_clean_face's_outermost_heavy_atom_ang": 1.1, "binding_energy_eV": {"r²SCAN": 288.0, "HSE06": 288.02, "PBEsol": 288.07}, "shifts": [{"from": "free AlMe2Cl's C bonded to 3 H and Al", "eV": {"r²SCAN": -1.9, "HSE06": -1.92, "PBEsol": -1.93}, "initial-state_part_in_r²SCAN_eV": -1.05, "final-state_part_in_r²SCAN_eV": -0.85}], "in_r²SCAN": {"bader_charge_without_and_with_the_hole_e": [-0.69, -1.38], "species'_gain_of_bader_electrons_with_the_hole": 0.08, "correction_for_the_hole's_images_already_included_eV": 2.16}}, {"line": "O 1s", "atom": "O4", "which_is": "surface O bonded to 2 Si, and to Al of the species", "atoms_like_it_with_itself": 1, "bond_lengths_ang": {"Si": [1.69, 1.69], "species Al": [2.08]}, "height_over_the_clean_face's_outermost_heavy_atom_ang": -1.5, "binding_energy_eV": {"r²SCAN": 537.86, "HSE06": 537.79, "PBEsol": 537.78}, "shifts": [{"from": "the substrate's own line", "eV": {"r²SCAN": 1.03, "HSE06": 1.04, "PBEsol": 0.98}, "initial-state_part_in_r²SCAN_eV": 1.3, "final-state_part_in_r²SCAN_eV": -0.27}], "in_r²SCAN": {"bader_charge_without_and_with_the_hole_e": [-1.67, -0.96], "correction_for_the_hole's_images_already_included_eV": 1.97}}], "agreement_of_the_functionals": {"shifts_whose_sign_they_agree_on": 4, "shifts_whose_sign_they_disagree_on": 0, "their_mean_span": "0.04 eV, or 2% of the shifts' mean size"}, "clean_face's_top_atoms'_binding_energies_in_r²SCAN_eV": ["C bonded to 3 H and Si, 0.0 Å deep: 289.29", "O bonded to 2 Si, 1.7 Å deep: 536.93", "C bonded to 3 H and Si, 0.5 Å deep: 289.20", "O bonded to 2 Si, 2.4 Å deep: 536.92", "O bonded to 2 Si, 2.8 Å deep: 536.84"], "structure": {"about": "In Å, with z along the outward normal. The atoms with lines are numbered, and the rest of the species and the slab's nearest atoms follow.", "cell_ang": [[12.857, 0.0, 0.0], [-2.052, 12.692, 0.0], [0.0, 0.0, 21.0]], "atoms": ["Al1 0.00 0.00 0.00", "Cl2 1.37 1.62 0.38", "C3 0.87 -1.66 0.58", "O4 -0.21 -0.33 -2.04", "C -1.79 0.70 0.38", "H -2.13 1.34 -0.44", "H -1.73 1.33 1.27", "H -2.59 -0.02 0.56", "H 0.22 -2.36 1.11", "H 1.70 -1.41 1.25", "H 1.30 -2.18 -0.28", "Si 0.78 0.40 -3.21", "Si -1.50 -1.39 -2.32", "H -2.21 -2.01 0.03", "H -1.01 -3.11 -0.67", "H -4.38 1.39 0.03", "H 2.10 -4.31 0.19", "H -0.71 3.39 -0.37", "O 2.22 -0.29 -3.03", "O -2.75 -0.45 -2.73", "H 2.90 3.57 -0.48", "O 0.86 1.95 -2.82", "H 3.55 -0.29 -0.29", "O -1.11 -2.35 -3.54", "H 3.85 1.41 -0.64", "O 0.16 0.16 -4.69", "O 0.95 -3.69 -2.65", "C -1.87 -2.49 -0.89", "O -3.97 2.90 -2.24", "H 0.71 4.38 -0.66", "C 2.13 -5.16 -0.49", "H -5.60 0.20 -0.40", "C -5.34 1.26 -0.47", "Si 2.26 -4.56 -2.22", "H -4.72 -2.22 -0.52"]}, "run_times": ["the ground state of a slab in VASP, in PBEsol and then r²SCAN and then HSE06, with its answer to a field (138 atoms): 1,078 s on 16 vCPUs (Intel Xeon).", "a core hole of a slab in VASP, in PBEsol and then r²SCAN and then HSE06, 4 runs (138 atoms): 525 to 943 s each on 16 vCPUs (AMD EPYC, Intel Xeon)."]}